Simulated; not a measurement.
{"formula": "La2YRh4Ga3", "space_group": "P-4m2", "property": "orbital make-up of the electronic states", "method": {"name": "r²SCAN, with Löwdin's projections of the states", "program": "our DFT code", "known_error": "In our tests on 61 crystals, our DFT code and VASP agreed within 0.05 eV on a centre and 1 point on a share nine times in ten, but another choice of orbitals often changes a share by 10 to 60% of itself, and typically moves a centre by 0.1 eV, or by 0.3 for an early metal's d and 0.7 for a metal's p."}, "notes": ["Our DFT code projects the states on free atoms' orbitals, made orthogonal by Löwdin's method, and our own script averages over energy, so counts and shares are approximate.", "A shell's centre is the mean energy of the middle 80% of its filled states, over all its element's atoms, and its marks are the means around their 10% and 90% points. Its count includes its share of the bonds, so a formally empty shell has one too.", "Energies are from the Fermi level, and states are counted down to −12 eV, or −17 for La 5d, Y 4d, Ga 4s and Ga 4p. A shell may have gaps between its marks, so its centre is a mean and needn't be a level. Weight in a distant band can pull a mark far out, and the centre too.", "Densities of states are of both spins, and are converged to about 5%, except beside narrow peaks and in dips. Those at the Fermi level are averaged over about 0.1 eV, so beside a steep edge they take in its tail.", "The rest of the states lies in shells that aren't named, such as most elements' outer s, or in no orbital, as between the atoms. Most metals' empty p shells aren't projected on, so their neighbours' counts and shares take in part of that weight.", "The d shells of La and Y are wide enough to take in part of the neighbours' states, so their weight in the filled states and at the Fermi level can be too high.", "The f shell of La is empty in the free atom, so its count is mixed in from other states, and its weight in the filled states and at the Fermi level depends much on the projection."], "structure": {"cell": {"a": 4.302, "c": 10.903}, "sites": [["La", "2g", 0, 0.5, 0.2771], ["Y", "1a", 0, 0, 0], ["Rh", "1c", 0.5, 0.5, 0.5], ["Rh", "1d", 0, 0, 0.5], ["Rh", "2g", 0, 0.5, 0.8464], ["Ga", "1b", 0.5, 0.5, 0], ["Ga", "2g", 0, 0.5, 0.6134]], "relaxed_in": "r²SCAN", "starting_structure": "a calculated one from the Alexandria database"}, "values": {"filled_shells": {"La 5d": {"electrons_per_atom": 1.9, "centre_eV": -2.54, "lower_mark_eV": -6.0, "upper_mark_eV": -0.3}, "La 4f": {"electrons_per_atom": 0.2, "centre_eV": -1.83, "lower_mark_eV": -3.8, "upper_mark_eV": -0.3}, "Y 4d": {"electrons_per_atom": 2.0, "centre_eV": -2.5, "lower_mark_eV": -5.4, "upper_mark_eV": -0.5}, "Rh 4d": {"electrons_per_atom": 8.4, "centre_eV": -2.45, "lower_mark_eV": -3.8, "upper_mark_eV": -1.4}, "Ga 4s": {"electrons_per_atom": 1.2, "centre_eV": -6.83, "lower_mark_eV": -7.7, "upper_mark_eV": -3.1}, "Ga 4p": {"electrons_per_atom": 2.1, "centre_eV": -2.66, "lower_mark_eV": -4.2, "upper_mark_eV": -0.4}}, "states_at_the_fermi_level_per_eV_per_atom": 0.64, "mean_states_per_eV_per_atom_in_ranges_from_the_fermi_level": {"−1.5 to 0 eV": 0.52, "−0.3 to 0 eV": 0.58, "0 to 0.3 eV": 0.7, "0 to 1.5 eV": 0.73}, "shares_at_the_fermi_level_percent": {"La 5d": 24, "Rh 4d": 24, "Ga 4p": 23, "Y 4d": 13, "Ga 4s": 3, "La 4f": 2, "the rest": 11}, "states_at_the_fermi_level_per_eV_per_atom_of_its_element": {"La 5d": 0.77, "La 4f": 0.077, "Y 4d": 0.84, "Rh 4d": 0.38, "Ga 4s": 0.054, "Ga 4p": 0.49}}, "ground_state": {"method": "r²SCAN", "program": "our DFT code", "energy_above_hull_meV_per_atom": 41, "magnetic_order": "none"}, "notes_on_the_results": {"notes": ["Within 1.5 eV of the Fermi level the density of states, per eV and atom and averaged over about 0.1 eV, is highest (1.11) at +1.00 eV. It stays above half of that from +0.73 to +1.48 eV. Within 1.5 eV of the Fermi level it is lowest (0.28) at −0.50 eV."]}, "run_times": {"this_property": ["Our DFT code, r²SCAN single point with density of states (10 atoms, 256 k-points, 1,350-point k-mesh for the density of states): 38 s on 16 vCPUs (AMD EPYC)."]}}